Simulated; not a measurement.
{"formula": "Ba3(BO3)(PO4)", "space_group": "P6_3mc", "property": "orbital make-up of the electronic states", "method": {"name": "r²SCAN, with Löwdin's projections of the states", "program": "our DFT code", "known_error": "In our tests on 61 crystals, our DFT code and VASP agreed within 0.05 eV on a centre and 1 point on a share nine times in ten, but another choice of orbitals often changes a share by 10 to 60% of itself, and typically moves a centre by 0.1 eV, or by 0.3 for an early metal's d and 0.7 for a metal's p."}, "notes": ["Our DFT code projects the states on free atoms' orbitals, made orthogonal by Löwdin's method, and our own script averages over energy, so counts and shares are approximate.", "A shell's centre is the mean energy of the middle 80% of its filled states, over all its element's atoms, and its marks are the means around their 10% and 90% points. Its count includes its share of the bonds, so a formally empty shell has one too.", "What a shell has below the lowest energy that is counted, as in the 2s bands of N, O and F, is left out, so its count can be short.", "Energies are from the valence-band top, and states are counted down to −12 eV, or −17 for Ba 5p. A shell may have gaps between its marks, so its centre is a mean and needn't be a level. Weight in a distant band can pull a mark far out, and the centre too.", "The shares of the highest filled and the lowest empty state are means over any states that are degenerate with them. Those within 0.3 eV can differ, since a flatter band nearby can outweigh that state.", "The empty d shell of Ba is projected on for the shares, and not for the counts.", "The d shell of Ba is wide enough to take in part of the neighbours' states, so its weight in the filled states can be too high.", "These states are calculated without spin–orbit coupling, which would split Ba 5p.", "The remaining notes are on the crystal's structure and ground state.", "The gap in r²SCAN is typically 20 to 30% too narrow, by our tests."], "caution": "Some of these results are doubtful; see the notes after them.", "structure": {"cell": {"a": 5.521, "c": 14.723}, "sites": [["Ba", "2a", 0, 0, 0], ["Ba", "2b", "1/3", "2/3", 0.1213], ["Ba", "2b", "1/3", "2/3", 0.8374], ["B", "2b", "1/3", "2/3", 0.4787], ["P", "2a", 0, 0, 0.2231], ["O", "2a", 0, 0, 0.3276], ["O", "6c", 0.1511, 0.8489, 0.6866], ["O", "6c", 0.4786, 0.5214, 0.478]], "relaxed_in": "r²SCAN", "starting_structure": "a calculated one from the Materials Project"}, "values": {"filled_shells": {"Ba 5p": {"electrons_per_atom": 5.9, "centre_eV": -11.06, "lower_mark_eV": -11.5, "upper_mark_eV": -9.7}, "B 2p": {"electrons_per_atom": 1.0, "centre_eV": -3.67, "lower_mark_eV": -4.6, "upper_mark_eV": -3.0}, "P 3p": {"electrons_per_atom": 1.1, "centre_eV": -5.21, "lower_mark_eV": -5.9, "upper_mark_eV": -4.3}, "O 2p": {"electrons_per_atom": 5.2, "centre_eV": -2.63, "lower_mark_eV": -5.6, "upper_mark_eV": -0.8}}, "shares_within_0.3_eV_of_the_valence_band_top_percent": {"O 2p": 94, "Ba 5d": 3, "the rest": 3}, "shares_within_0.3_eV_of_the_conduction_band_bottom_percent": {"Ba 5d": 34, "O 2p": 5, "B 2p": 1, "the rest": 60}, "shares_of_the_highest_filled_state_percent": {"O 2p": 98, "the rest": 2}, "shares_of_the_lowest_empty_state_percent": {"Ba 5d": 29, "O 2p": 3, "B 2p": 1, "the rest": 67}}, "ground_state": {"method": "r²SCAN", "program": "our DFT code", "energy_above_hull_meV_per_atom": 29, "magnetic_order": "none"}, "notes_on_the_results": {"notes": ["The highest energy at which Ba 5p holds most of the states is −10.29 eV, and the next band begins 2.65 eV above that.", "The rest of the states lies in shells that aren't named, such as most elements' outer s, or in no orbital, as between the atoms. At the conduction-band bottom it is so large that the named shells are a poor description. Most metals' empty p shells aren't projected on, so their neighbours' counts and shares take in part of that weight."]}, "run_times": {"this_property": ["Our DFT code, r²SCAN single point with density of states, 2 runs (24 atoms, 108 k-points, 576-point k-mesh for the density of states): 40 to 41 s each on 16 vCPUs (AMD EPYC).", "Of these, the runs added for the analysis of the shells (methods run: r²SCAN) used 11 vCPU-minutes.", "Of these, the runs added for the analysis of the band edges (methods run: r²SCAN) used 11 vCPU-minutes.", "A calculation may also rest on runs that weren't added for it."]}}